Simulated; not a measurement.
{"formula": "C26H40P2", "space_group": "P-1", "property": "orbital make-up of the electronic states", "method": {"name": "r²SCAN+rVV10, with Löwdin's projections of the states", "program": "our DFT code", "known_error": "In our tests on 61 crystals, our DFT code and VASP agreed within 0.05 eV on a centre and 1 point on a share nine times in ten, but another choice of orbitals often changes a share by 10 to 60% of itself, and typically moves a centre by 0.1 eV, or by 0.3 for an early metal's d and 0.7 for a metal's p."}, "notes": ["Our DFT code projects the states on free atoms' orbitals, made orthogonal by Löwdin's method, and our own script averages over energy, so counts and shares are approximate.", "A shell's centre is the mean energy of the middle 80% of its filled states, over all its element's atoms, and its marks are the means around their 10% and 90% points. Its count includes its share of the bonds, so a formally empty shell has one too.", "Energies are from the valence-band top, and states are counted down to −12 eV, or −17 for C 2p and P 3p. A shell may have gaps between its marks, so its centre is a mean and needn't be a level. Weight in a distant band can pull a mark far out, and the centre too.", "The shares of the highest filled and the lowest empty state are means over any states that are degenerate with them. Those within 0.3 eV can differ, since a flatter band nearby can outweigh that state.", "The rest of the states lies in shells that aren't named, such as most elements' outer s, or in no orbital, as between the atoms.", "The remaining notes are on the crystal's structure and ground state.", "In a crystal of molecules, the gap in r²SCAN+rVV10 was typically 35 to 45% narrower than by G₀W₀ in our tests."], "structure": {"cell": {"a": 6.923, "b": 7.146, "c": 12.605, "alpha": 89.74, "beta": 77.59, "gamma": 73.47}, "sites": [["C", "2i", 0.0149, 0.1997, 0.1021], ["C", "2i", 0.0376, 0.7532, 0.7865], ["C", "2i", 0.1081, 0.6939, 0.9638], ["C", "2i", 0.1643, 0.7901, 0.4545], ["C", "2i", 0.2131, 0.6011, 0.7425], ["C", "2i", 0.2789, 0.4358, 0.3893], ["C", "2i", 0.2864, 0.5422, 0.9204], ["C", "2i", 0.3323, 0.1156, 0.6612], ["C", "2i", 0.3414, 0.4946, 0.8075], ["C", "2i", 0.3425, 0.6232, 0.3915], ["C", "2i", 0.4229, 0.0101, 0.8389], ["C", "2i", 0.4202, 0.4455, 0.9961], ["C", "2i", 0.495, 0.0874, 0.7289], ["H", "2i", 0.0567, 0.1636, 0.2659], ["H", "2i", 0.0391, 0.8324, 0.4111], ["H", "2i", 0.0687, 0.7292, 0.051], ["H", "2i", 0.1006, 0.7461, 0.5346], ["H", "2i", 0.1496, 0.0791, 0.0671], ["H", "2i", 0.1533, 0.4553, 0.3466], ["H", "2i", 0.1895, 0.2259, 0.7009], ["H", "2i", 0.2125, 0.9193, 0.4673], ["H", "2i", 0.2239, 0.3969, 0.4722], ["H", "2i", 0.2524, 0.5665, 0.6554], ["H", "2i", 0.2849, 0.1166, 0.8863], ["H", "2i", 0.2939, -0.0213, 0.653], ["H", "2i", 0.3239, 0.4462, 0.0773], ["H", "2i", 0.383, 0.8752, 0.8279], ["H", "2i", 0.3846, 0.1594, 0.5794], ["H", "2i", 0.3633, 0.0212, 0.3144], ["H", "2i", 0.4073, 0.3132, 0.348], ["H", "2i", 0.4724, 0.5986, 0.4317], ["H", "2i", 0.4582, 0.0207, 0.1136], ["H", "2i", 0.5028, 0.2932, 0.9692], ["P", "2i", 0.4146, 0.6954, 0.2499]], "relaxed_in": "r²SCAN+rVV10", "starting_structure": "a measured one from the Crystallography Open Database"}, "values": {"filled_shells": {"C 2p": {"electrons_per_atom": 3.2, "centre_eV": -5.03, "lower_mark_eV": -10.4, "upper_mark_eV": -1.8}, "H 1s": {"electrons_per_atom": 0.7, "centre_eV": -5.11, "lower_mark_eV": -9.4, "upper_mark_eV": -2.8}, "P 3p": {"electrons_per_atom": 3.0, "centre_eV": -2.48, "lower_mark_eV": -9.9, "upper_mark_eV": -0.1}}, "shares_within_0.3_eV_of_the_valence_band_top_percent": {"P 3p": 57, "C 2p": 25, "H 1s": 5, "the rest": 13}, "shares_within_0.3_eV_of_the_conduction_band_bottom_percent": {"C 2p": 83, "P 3p": 4, "H 1s": 3, "the rest": 10}, "shares_of_the_highest_filled_state_percent": {"P 3p": 60, "C 2p": 21, "H 1s": 5, "the rest": 13}, "shares_of_the_lowest_empty_state_percent": {"C 2p": 83, "P 3p": 4, "H 1s": 4, "the rest": 10}}, "ground_state": {"method": "r²SCAN+rVV10", "program": "our DFT code", "energy_above_hull_meV_per_atom": 87, "magnetic_order": "none"}, "run_times": {"this_property": ["Our DFT code, r²SCAN+rVV10 single point with density of states (68 atoms, 48 k-points, 360-point k-mesh for the density of states): 3.6 min on 16 vCPUs (Intel Xeon)."]}}